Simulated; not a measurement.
{"formula": "NiPt8Au2", "space_group": "C2/m", "property": "Mössbauer parameters", "of": {"nucleus": "197Au"}, "method": {"name": "r²SCAN", "program": "dft", "known_error": "Those of linear gold(I) were 11 to 38% too small, and those of square-planar gold(III) up to 1.9 mm/s off, most of all where the measured one is near zero. These runs use the DFT code's usual PAW data, as the ground state did."}, "notes": ["The hyperfine field rests on the calculated magnetic order, leaves out its orbital and dipolar parts, which can be as large, and isn't given as a value. It has hardly been tested at this nucleus, and may be several times off.", "Spin–orbit coupling is left out, which can move the gradients at and beside Pt and Au. In our tests it moved some heavy elements' by next to nothing, and Bi's in Bi₂Se₃ by over half.", "The gradients are those of the magnetic state, whose order, uneven filling of the orbitals or slight distortion can give a site a gradient or an asymmetry that the structure's symmetry forbids.", "The remaining notes are on the crystal's structure and ground state.", "r²SCAN can give a metal moments that are too large, or that the real one lacks, and can choose the wrong order."], "values": {"sites": {"Au": {"isomer_shift_mm_per_s": null, "quadrupole_splitting_mm_per_s": -0.27, "Vzz_1e21_V_per_m2": -2.39, "asymmetry": 0.71, "Vzz_axis": "at 20° to its shortest bond (to Pt)", "contact_hyperfine_field_T": null}}}, "structure": {"cell": {"a": 14.354, "b": 3.905, "c": 6.262, "beta": 105.35}, "sites": [["Ni", "2a", 0, 0, 0], ["Pt", "4i", 0.0858, 0, 0.4332], ["Pt", "4i", 0.1787, 0, 0.9114], ["Pt", "4i", 0.3722, 0, 0.8334], ["Pt", "4i", 0.4543, 0, 0.2752], ["Au", "4i", 0.2743, 0, 0.3644]], "relaxed_in": "r²SCAN", "starting_structure": "a calculated one from the Alexandria database"}, "ground_state": {"method": "r²SCAN", "program": "dft", "energy_above_hull_meV_per_atom": 40, "magnetic_order": "ferromagnetic"}, "notes_on_the_results": {"notes": ["The parameters are for atoms at rest. Velocities are for the γ ray of 77.3 keV. The splitting has the sign of eQVzz, for the ground level's tabulated quadrupole moment Q of +547 mb (Stone, IAEA, INDC(NDS)-0833, 2021).", "At Au the isomer shift comes out as −0.15 mm/s.", "At Au the calculation gives a contact hyperfine field of −16.8 T, counted as positive along the crystal's net spin moment.", "By Löwdin's projections in the DFT code, Au's d orbitals hold 9.68 electrons, and dxy + dx²−y² − (dxz + dyz)/2 − dz² is +0.01, with z along the axis of Vzz. These counts move charge from anions to cations, so they compare only between sites with like neighbours, and to about 0.03 electron. A positive imbalance makes Vzz more positive, but uneven p orbitals, which aren't counted, often outweigh it.", "The isomer shift is against a source in Pt, from the density at the nucleus by a straight line that is fitted to the measured shifts of 12 sites. It misses those by nearly a fifth of their range, so the shift isn't given as a value."]}, "run_times": {"this_property": ["r²SCAN single point with electric field gradients (11 atoms, 1,250 k-points, spin-polarised): 2.6 min on 16 vCPUs (Intel Xeon).", "r²SCAN single point with electric field gradients on a coarser k-mesh as a check (11 atoms, 600 k-points, spin-polarised): 82 s on 16 vCPUs (Intel Xeon).", "r²SCAN single point (11 atoms, 640 k-points, spin-polarised): 1.9 min on 16 vCPUs (AMD EPYC).", "Together these used 95 vCPU-minutes."]}}